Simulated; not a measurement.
{"formula": "K2SnCl6", "space_group": "P4/mnc", "property": "effective masses", "method": {"name": "r²SCAN+rVV10 without spin–orbit coupling or phonons, as the bare bands' conductivity masses, averaged over each edge's carriers at 300 K", "program": "The DFT code and BoltzTraP2 26.3.1", "known_error": "In our tests against HSE06 with spin–orbit coupling, r²SCAN's mean masses were 8% off for the electrons of 12 semiconductors and 13% off for the holes of nine, which were mostly too light."}, "notes": ["A carrier's mass is the harmonic mean over directions.", "The distance to the next band is the least at one k-point, among the states within 0.1 eV of the edge.", "Spin–orbit coupling splits a degenerate valence top, and can make the holes' density-of-states mass lighter.", "The remaining notes are on the crystal's structure and ground state.", "The gap of a halide in r²SCAN+rVV10 is typically 25 to 35% too narrow, by our tests."], "values": {"electron_mass_mₑ": 0.62, "electron_masses_by_direction_mₑ": {"in the ab plane": 0.65, "along c": 0.58}, "electron_density_of_states_mass_mₑ": 0.6, "effective_density_of_conduction_states_at_300_K_per_cm3": 1.2e+19, "conduction_bottom_at": "Γ", "distance_to_the_next_conduction_band_eV": 0.82, "hole_mass_mₑ": 2.6, "hole_masses_by_direction_mₑ": {"in the ab plane": 3.4, "along c": 1.8}, "hole_density_of_states_mass_mₑ": 5.6, "effective_density_of_valence_states_at_300_K_per_cm3": 3.4e+20, "valence_top_at": "Γ", "distance_to_the_next_valence_band_eV": 0.0}, "structure": {"cell": {"a": 6.876, "c": 10.22}, "sites": [["K", "4d", 0, 0.5, 0.25], ["Sn", "2a", 0, 0, 0], ["Cl", "4e", 0, 0, 0.24], ["Cl", "8h", 0.2028, 0.2907, 0]], "relaxed_in": "r²SCAN+rVV10", "starting_structure": "a measured one from the Crystallography Open Database"}, "ground_state": {"method": "r²SCAN+rVV10", "program": "dft", "energy_above_hull_meV_per_atom": 0, "magnetic_order": "none"}, "notes_on_the_results": {"notes": ["Two bands meet at the valence top."]}, "run_times": {"this_property": ["r²SCAN+rVV10 single point with band energies, 5 runs (18 atoms, 36 k-points): from 9 s (bands at 20 k-points) to 34 s (bands at 320 k-points) on 16 vCPUs (AMD EPYC), summing to 2.0 min.", "BoltzTraP2, band interpolation and Boltzmann transport (18 atoms, 11 bands, 346 irreducible k-points): 4 s on 4 vCPUs (Intel Xeon).", "Together these used 32 vCPU-minutes."]}}